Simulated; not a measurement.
{"formula": "ErHCl", "space_group": "R-3m", "property": "surface energy and work function", "of": {"face": "(0 0 0 1)", "termination": "Cl, with Er at 1.67 Å beneath it as cut"}, "method": {"name": "r²SCAN+rVV10 on a slab", "program": "our DFT code", "known_error": "In our r²SCAN tests, work functions were 0.2 eV too low on average and up to 0.7 (37 faces of 16 crystals), and five elements' mean surface energies within 21% of measurement; compounds' are untested."}, "notes": ["The surface stress is rough: in our test on one face of a metal, it went from 0.8 to 1.9 N/m with the mesh and the thickness.", "Layers, chains or molecules can stay where the learned potential left them, with forces under the limit, so the outer atoms' moves are unsure.", "The cut breaks no bond between nearest neighbours.", "The slab is bare and stoichiometric. A learned potential (PET-OMat) chose its cut and starting positions, from which r²SCAN+rVV10 relaxed it. A reconstruction may have been missed, and no other thickness was tried.", "The remaining notes are on the crystal's structure and ground state.", "Er is calculated as trivalent, with its 4f electrons held in the core, so their moment and levels are left out. Its PAW file is pslibrary's, regenerated with an added f projector that was set by agreement with VASP."], "structure": {"cell": {"a": 3.676, "c": 26.955}, "sites": [["Er", "6c", 0, 0, 0.1172], ["H", "6c", 0, 0, 0.1971], ["Cl", "6c", 0, 0, 0.3885]], "relaxed_in": "r²SCAN+rVV10", "starting_structure": "a measured one from the Crystallography Open Database", "slab": {"atoms": 12, "thickness_A": 18.0, "surface_cell": {"a": 3.68, "b": 3.68, "gamma": 120.0}}}, "values": {"surface_energy_J_per_m2": 0.12, "cleavage_energy_meV_per_A2": 15.4, "work_function_eV": 3.25, "tensile_surface_stress_averaged_over_directions_N_per_m": 0.0, "outer_atoms_move_out_from_slab_middle_A": {"Cl": 0.01}}, "ground_state": {"method": "r²SCAN+rVV10", "program": "our DFT code", "energy_above_hull_meV_per_atom": 0, "magnetic_order_without_4f_moments": "none"}, "run_times": {"this_property": ["The learned potential PET-OMat, first guess at the structure, which DFT may not use (6 atoms): 14 s on 4 vCPUs (Intel Xeon).", "The learned potential PET-OMat, screening and relaxations of candidate slabs (at most 112 atoms, 13 faces): 96 s on 16 vCPUs (Intel Xeon).", "Our DFT code, r²SCAN+rVV10 relaxation in a fixed cell (12 atoms, 100 k-points, cell with vacuum, 3 steps): 6 s on 16 vCPUs (Intel Xeon).", "Our DFT code, r²SCAN+rVV10 single point, 2 runs: 8 s (12 atoms, 225 k-points, cell with vacuum) and 11 s (6 atoms, 1,800 k-points) on 16 vCPUs (Intel Xeon).", "Together these used 33 vCPU-minutes."]}}